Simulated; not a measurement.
{"reaction": "RuCl3 + H2 → RuHCl2 + HCl", "what": "Exchange of Cl in ruthenium trichloride with H2, in the gas", "about": "Each species is calculated as one uncharged molecule in vacuum, in its lowest form found, whatever its form in a real solid, liquid or vapour. Molecules are chosen to fill series, and some have never been made.", "series": ["Exchange of Cl in MCl3 with H2, in the gas", "Exchange of X in RuX3 with H2, in the gas", "Exchange of Cl in RuCl3 with a co-reactant, in the gas"], "method": {"program": "The DFT code, in Gaussian basis sets, with all electrons and scalar relativity (X2C).", "structures": "Shapes, conformers and spins were searched with the learned potential OrbMol-v2. The lowest few of each spin were then relaxed in PBE0-D3(BJ), which also gave the harmonic vibrations. That used x2c-TZVPPall on C and H, and the energies' basis on other atoms.", "energies": "Single points on those structures, each with a search for lower electronic states, in x2c-TZVPPall (quadruple zeta from K on) with added diffuse functions, and with no counterpoise correction. Open shells are unrestricted, and so is a singlet where that lowers it. Each species has the spin that is lowest in ωB97M-V, which is the main method. ωB97M(2) is a double hybrid. Its second-order term can fail badly for a partly filled d shell, above all in the first row.", "CCSD(T)": "On restricted Hartree–Fock orbitals, in x2c-TZVPPall, plus MP2's change on going to x2c-QZVPPall with added diffuse functions. Hf to Hg instead have cc-pwCVTZ-PP and cc-pwCVQZ-PP, with core potentials. The valence is correlated, with any shells just under it, and the rest is frozen. It isn't extrapolated to a complete basis. Where CCSD(T)'s reference wasn't Hartree–Fock's lowest determinant, both runs of MP2 kept that reference, by maximum overlap. ", "thermal_terms": "An ideal gas at 1 bar, of rigid rotors with PBE0-D3(BJ)'s unscaled harmonic vibrations. The entropy of modes under about 100 cm⁻¹ is damped by Grimme's formula. Only one conformer counts, so entropies and free energies of floppy molecules are rough. All the methods share these terms, and the spin–orbit shift.", "charges_and_bond_orders": "Intrinsic charges and spin populations come from the DFT code's own form of intrinsic atomic orbitals, and bond orders are Wiberg–Mayer indices in similar orbitals.", "spin_orbit_coupling": "Its shift is that of self-consistent two-component PBE0, in a triple-zeta basis with spin–orbit core potentials on heavy atoms. A light degenerate radical has its first-order lowering instead, and a free F, Cl or Br atom has its hydride's shift plus that lowering (an atom's from the DFT code's built-in PBE atom)."}, "check_against_measurements": "This reaction counts as unchecked, as the check had too few cases like it. On 30 measured exchange enthalpies (nearly all the mean, per ligand, of replacing all of a centre's halides, methyls or hydrides with HF or water), ωB97M-V is off by a mean of 5 kJ/mol (11%), and passes the marks that were set beforehand.", "check_of_the_search": "Of 139 random reactions that were searched again, with 2.5 times the effort and other random starts, 0 of 263 species and 2 of 32 saddles came out over 4 kJ/mol lower. The largest fall in a barrier was 41 kJ/mol (13%). The reaction enthalpies moved by a mean of 0.1 kJ/mol (0.04%). That leaves out 1 whose repeat hadn't ended.", "doubts": ["Some of these results are doubtful; see the notes after them."], "products_less_reactants": {"enthalpy_at_298_K_kJ_per_mol": {"ωB97M-V": 2.6, "PBE0-D3(BJ)": 9.3, "r²SCAN-D4": 30.8, "ωB97M(2)": 12.2, "CCSD(T)": 2.7}, "agreement": "The 5 values leave its sign open, as at least one is within 4 kJ/mol of zero. They span 28 kJ/mol.", "its_parts_kJ_per_mol": {"ωB97M-V electronic energy": -0.4, "spin–orbit shift": 0.5, "PBE0-D3(BJ) zero-point energy": 4.6, "heating to 298 K": -2.2}, "PBE0-D3(BJ)_entropy_at_298_K_J_per_mol_K": 22, "ωB97M-V_Gibbs_energy_at_1_bar_kJ_per_mol": {"298 K": -4, "500 K": -9, "700 K": -13}, "D3(BJ)_dispersion's_part_of_PBE0's_value_kJ_per_mol": 4.4}, "barrier": {"path": "One step, in the reactant's spin, in which one molecule of the co-reactant binds to the centre, and passes a hydrogen to the leaving ligand's donor atom. No other mechanism was searched, and one may be faster. Oxidative addition followed by reductive elimination, a common path on a centre with d electrons to spare, wasn't searched.", "search": "It's the lowest found in 16 tries with the learned potential OrbMol-v2, refined in PBE0-D3(BJ). It was followed downhill to both sides in PBE0-D3(BJ) too.", "check_against_measurements": "This kind of step is unchecked, as the check had no such case. A check on 9 measured activation energies (of β-hydride elimination from alkyls of B, Al and Ga, and of the decay of SiH4, Si2H6 and GeH4) missed its marks, as only 5 gave a saddle in PBE0. With ωB97M-V added for such saddles, 9 of the same cases give one, and ωB97M-V is off by a mean of 10 kJ/mol (6.3%), and most on Si2H6, whose saddle lies under its products. Its changes between like molecules are 83% off, and too few are clear for a verdict.", "from_the_separate_reactants_to_the_saddle_without_tunnelling": {"enthalpy_at_298_K_kJ_per_mol": {"ωB97M-V": 65.6, "PBE0-D3(BJ)": 43.5, "r²SCAN-D4": 29.8, "ωB97M(2)": 57.0, "CCSD(T)": 46.9}, "agreement": "The 5 values agree on its sign. They span 36 kJ/mol, or 55% of ωB97M-V's.", "its_parts_kJ_per_mol": {"ωB97M-V electronic energy": 63.8, "spin–orbit shift": 0.9, "PBE0-D3(BJ) zero-point energy": 7.9, "heating to 298 K": -7.1}, "PBE0-D3(BJ)_entropy_at_298_K_J_per_mol_K": -116, "ωB97M-V_Gibbs_energy_at_1_bar_kJ_per_mol": {"298 K": 100, "500 K": 124, "700 K": 148}, "D3(BJ)_dispersion's_part_of_PBE0's_value_kJ_per_mol": -5.1}, "saddle_in_PBE0-D3(BJ)": {"imaginary_wavenumber_cm⁻¹": 641, "breaking": [{"bond": "H–H", "length_Å": 1.944, "order": 0.04}, {"bond": "Ru–Cl", "length_Å": 2.395, "order": 0.58}], "forming": [{"bond": "Cl–H", "length_Å": 1.794, "order": 0.32}, {"bond": "Ru–H", "length_Å": 1.566, "order": 0.78}], "moving_hydrogen's_intrinsic_charge_e": 0.13, "centre's_intrinsic_charge_e": 0.87, "atoms_Å": "Ru 0.000 0.000 0.000; Cl -0.012 -0.121 -2.205; Cl -0.914 0.401 1.970; Cl 2.331 0.287 0.469; H -0.741 -1.379 0.013; H 1.140 -1.052 0.379"}}, "rates": {"method": "Transition-state theory for this one path, with no tunnelling or recrossing, for a free precursor molecule in 100 Pa of the co-reactant. It's capped where the step or its reverse would outrun the collisions of hard spheres 5 Å across. Oxidative addition followed by reductive elimination, a common path on a centre with d electrons to spare, wasn't searched. It's the forward rate alone, in the high-pressure limit, so a small molecule at a reactor's pressure can be far slower, and a surface far faster. The rates aren't checked against measurements, and an error of 10 kJ/mol changes one 8-fold at 300 °C. The methods share their entropies, whose error can be tenfold too, and isn't in the spread.", "200 °C": {"log10_of_the_rate_per_s": {"ωB97M-V": -3.3, "PBE0-D3(BJ)": -0.9, "r²SCAN-D4": 0.6, "ωB97M(2)": -2.4, "CCSD(T)": -1.3}, "spread_across_methods_in_powers_of_ten": 4.0, "in_ωB97M-V": {"set_by": "the saddle", "ΔH_kJ_per_mol": 64, "log10_of_the_prefactor_of_exp(−ΔH/RT)_per_s": 3.7}}, "300 °C": {"log10_of_the_rate_per_s": {"ωB97M-V": -2.0, "PBE0-D3(BJ)": 0.0, "r²SCAN-D4": 1.2, "ωB97M(2)": -1.2, "CCSD(T)": -0.3}, "spread_across_methods_in_powers_of_ten": 3.3, "in_ωB97M-V": {"set_by": "the saddle", "ΔH_kJ_per_mol": 63, "log10_of_the_prefactor_of_exp(−ΔH/RT)_per_s": 3.7}}, "400 °C": {"log10_of_the_rate_per_s": {"ωB97M-V": -1.1, "PBE0-D3(BJ)": 0.6, "r²SCAN-D4": 1.7, "ωB97M(2)": -0.4, "CCSD(T)": 0.4}, "spread_across_methods_in_powers_of_ten": 2.8, "in_ωB97M-V": {"set_by": "the saddle", "ΔH_kJ_per_mol": 63, "log10_of_the_prefactor_of_exp(−ΔH/RT)_per_s": 3.8}}}, "species": [{"species": "RuCl3", "name": "ruthenium trichloride", "formula": "Cl3Ru", "spin": "quartet", "⟨S²⟩_in_ωB97M-V": 3.768, "spins_tried": ["doublet", "quartet", "sextet"], "electronic_energies_of_other_low_spins_over_this_one_kJ_per_mol": {"sextet": {"ωB97M-V": 38.8, "PBE0-D3(BJ)": 29.3, "r²SCAN-D4": 30.5, "ωB97M(2)": 42.1}, "doublet": {"ωB97M-V": 37.7, "PBE0-D3(BJ)": 43.3, "r²SCAN-D4": 49.8, "ωB97M(2)": 35.3}}, "starts_relaxed": {"by the learned potential": 54, "by DFT, until clearly higher": 15}, "in_PBE0-D3(BJ)": {"bonds_to_the_centre": [{"ligand": "Cl", "count": 1, "distances_Å": {"Ru–Cl": 2.165}, "bond_order": 1.06, "relaxed_force_constant_N_per_m": 272, "ligand's_intrinsic_charge_e": -0.22}, {"ligand": "Cl", "count": 2, "distances_Å": {"Ru–Cl": 2.204}, "bond_order": 0.86, "relaxed_force_constant_N_per_m": 256, "ligand's_intrinsic_charge_e": -0.36}], "angles_degrees": {"Cl–Ru–Cl": [105, 151]}, "centre's_charge_e": {"intrinsic": 0.94, "Bader": 1.19}, "centre's_intrinsic_spin_population": 2.42, "dipole_moment_D": 0.6, "highest_filled_level_eV": -7.97, "orbital_gap_eV": 3.34, "zero_point_energy_kJ_per_mol": 9.0, "entropy_at_298_K_J_per_mol_K": 353, "strongest_harmonic_infrared_bands_[cm⁻¹,km/mol]": [[106, 1], [376, 2], [422, 50], [434, 138]], "atoms_Å": "Ru 0.000 0.000 0.000; Cl -0.493 1.123 -1.784; Cl -1.819 0.102 1.240; Cl 2.072 -0.678 -0.325"}}, {"species": "H2", "name": "hydrogen", "formula": "H2", "smiles": "[H][H]", "spin": "singlet"}, {"species": "RuHCl2", "name": "dichlorohydridoruthenium", "formula": "HCl2Ru", "spin": "quartet", "⟨S²⟩_in_ωB97M-V": 3.767, "spins_tried": ["doublet", "quartet", "sextet"], "electronic_energies_of_other_low_spins_over_this_one_kJ_per_mol": {"broken-symmetry doublet (a mixture of spins, with ⟨S²⟩ = 1.72 in ωB97M-V)": {"ωB97M-V": 57.8, "PBE0-D3(BJ)": 57.3, "r²SCAN-D4": 51.3, "ωB97M(2)": 60.1}}, "starts_relaxed": {"by the learned potential": 42, "by DFT, until clearly higher": 15}, "in_PBE0-D3(BJ)": {"bonds_to_the_centre": [{"ligand": "H", "count": 1, "distances_Å": {"Ru–H": 1.556}, "bond_order": 0.88, "relaxed_force_constant_N_per_m": 273, "ligand's_intrinsic_charge_e": -0.01}, {"ligand": "Cl", "count": 2, "distances_Å": {"Ru–Cl": 2.21}, "bond_order": 0.82, "relaxed_force_constant_N_per_m": 257, "ligand's_intrinsic_charge_e": -0.4}], "angles_degrees": {"Cl–Ru–Cl": [172], "Cl–Ru–H": [94]}, "centre's_charge_e": {"intrinsic": 0.82, "Bader": 1.0}, "centre's_intrinsic_spin_population": 2.64, "dipole_moment_D": 0.4, "highest_filled_level_eV": -8.11, "orbital_gap_eV": 4.14, "zero_point_energy_kJ_per_mol": 22.1, "entropy_at_298_K_J_per_mol_K": 319, "strongest_harmonic_infrared_bands_[cm⁻¹,km/mol]": [[373, 1], [426, 152], [548, 7], [2160, 5]], "atoms_Å": "Ru 0.000 0.000 0.000; H 0.411 -1.476 0.272; Cl -2.139 -0.349 0.434; Cl 2.056 0.647 -0.489"}}, {"species": "HCl", "name": "hydrogen chloride", "formula": "HCl", "smiles": "Cl", "spin": "singlet"}], "notes_on_the_results": {"doubts": ["The DFT code warned of RuCl3 in CCSD(T) (reference not lowest), so that method's value is less sure."]}, "run_times": ["search over shapes, conformers and spins, with the learned potential OrbMol-v2, 4 runs (2 to 4 atoms): 9 to 29 s each on 4 vCPUs (AMD EPYC).", "PBE0-D3(BJ) relaxations and vibrations, in the DFT code, 4 runs (2 to 4 atoms): 3 to 2,424 s each on 4 vCPUs (AMD EPYC).", "single points in four functionals, with PBE0's charges and bond orders, in the DFT code, 8 runs (2 to 6 atoms): 8 to 138 s each on 4 vCPUs (AMD EPYC).", "PBE0 single points without and with spin–orbit coupling, in the DFT code, 5 runs (2 to 6 atoms): 3 to 50 s each on 4 vCPUs (AMD EPYC).", "CCSD(T) in a triple-zeta basis, and MP2 in a quadruple-zeta one, in the DFT code, 4 runs (4 to 6 atoms): 68 to 356 s each on 8 vCPUs (AMD EPYC).", "CCSD(T) in a triple-zeta basis, and MP2 in a quadruple-zeta one, in the DFT code, 2 runs (2 atoms): 3 s each on 4 vCPUs (AMD EPYC).", "search for the saddle point, with the learned potential OrbMol-v2 (6 atoms): 46 s on 4 vCPUs (AMD EPYC).", "PBE0-D3(BJ) saddle search and vibrations, in the DFT code (6 atoms): 596 s on 4 vCPUs (AMD EPYC)."]}